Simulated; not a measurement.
{"property": "binding of a point defect to a dislocation", "host": "GaSb", "host_structure": "zinc-blende", "dislocation": "90° Shockley partial", "burgers_vector": "1/6⟨112⟩, 2.50 Å long", "line": "⟨110⟩", "glide_plane": "{111}", "core": "Sb core", "form": "glide set, with the double-period reconstruction", "defect": "Zn in place of Ga", "series": ["Substitutes for Ga, and its vacancy, at the 90° Shockley partial (Sb core; double period) in GaSb, by defect", "Zn in place of Ga at the dislocations of GaSb, by dislocation"], "definition": "The defect's energy in the perfect crystal less that at its best place found at the core, each over the same cell without it, so that a positive value means attraction. The defect is defined by the atoms added and removed, and may take any shape. The main value has the Fermi level at the middle of each method's own gap, and on each side the charge that HSE06 makes stable there, among those found. The cores' own bands keep their filling.", "cell": "A periodic cell of 576 atoms, 17.3 Å long along the line, has two straight dislocations of opposite sign, joined by a ribbon of intrinsic stacking fault. Each lies 21 Å from the nearest other, and the cell was strained to cancel its mean stress, except along the line. The two cores are chemically unlike, and can carry opposite charges, which shifts each one's electrostatic potential. One dislocation takes the defect.", "method": "Plane-wave PAW DFT in our DFT code, at 0 K, with no vibrations or spin–orbit coupling. Every run has a cutoff of 330 eV (the middle of its fade, and below the program's default for many elements), with our DFT code's larger frozen core for Sb, and Gaussian smearing of 0.01 eV. r²SCAN relaxed the structures, at its own lattice. The values in HSE06 and a dielectric-dependent r²SCAN hybrid (6.4% exact exchange, which is 1/ε∞ in r²SCAN) are single points on those. Each supercell's energy follows our DFT code's search for lower electronic states, magnetic ones included. The reference is a perfect supercell of 576 atoms with the same length along the line. Forces are under 0.02 eV/Å, at the k-point (¼, ¼, ¼). Charged cells have Kumagai and Oba's correction, with r²SCAN's static permittivity (a mean of 16.8), and the two cells are aligned by the potential at the atoms farthest from the cores. A charge counts only where our own test finds its carriers bound to the defect, and not spread through the cell or along a core. A carrier that only a hybrid's own relaxation would trap is missed.", "search": "At the core the learned potential PET-MAD made 65 relaxations, from unlike sites and from random leaps. At each charge of the main search another learned potential relaxed 45 starts. DFT relaxed 13 structures: the lowest of those and some sites picked for their strain or bonding, and at other charges its own lowest and some with a bond opened. The perfect crystal was searched likewise, with 3 in DFT.", "known_errors": "This kind of calculation missed its small check against measurements. In Si, r²SCAN binds neutral O 44% and neutral B 90% more strongly than measured, and neutral Au 53% more weakly, though measurements average over sites. A weaker check of sites, mostly against images of nitride alloys, passed with 9 of 10: in eight cases in GaN, AlN and diamond (four from one experiment) r²SCAN puts the solute on the observed side of the core, as its size alone would, and in GaN it picks the dislocation that gathers more Al, but not the one that gathers more Mg. Binding energies in other hosts, and the charge levels, are unchecked. In 15 repeats, a cell with 1.8 times the atoms changed r²SCAN's binding by 0.025 eV (3%) on average, and by up to 0.08 eV (20%) for a charged dopant in GaAs. In 5, a longer line changed it by 0.016 eV (1%) on average. In 29 random cases, two searches from different seeds, one twice as wide and neither with exchanges of atoms, gave main values within 0.05 eV in 25. For a vacancy and an interstitial in SiC they differed by 0.6 and 0.7 eV (19 and 66%). In 6 cases the energy at some charge differed by over 0.1 eV, so the other charges and the levels are less sure. On 67 bindings in 14 semiconductors, r²SCAN in VASP differed by 0.024 eV (2%) on average, and at most by 0.18 eV (43%), for Cu in InP. That leaves out five in which VASP ended in another spin state, and those in which it gave no value. In 58 tests of r²SCAN, PBEsol and RPBE on small cells, these settings gave forces within 0.5% of those at 600 eV with the default cores.", "doubts": ["A charged defect's binding here includes the electrostatic potential of a charged line, which depends on the distance to the other core, and in a real crystal on its screening.", "Some of these results are doubtful; see the notes after them."], "charge": {"at_the_core": -1, "in_the_perfect_crystal": -1}, "binding_energy_eV": {"r²SCAN": 0.4, "HSE06": 0.45, "dielectric-dependent r²SCAN hybrid": 0.43}, "agreement": "All find attraction. They span 0.05 eV, or 12% of their mean size.", "by_charge": {"+1": {"r²SCAN at the core": "leaves holes in a band", "r²SCAN in the perfect crystal": "leaves holes in a band"}, "0": {"r²SCAN at the core": "leaves holes in a band", "r²SCAN in the perfect crystal": "leaves holes in a band"}, "−1": {"r²SCAN at the core": "4 Sb at 2.62–2.68 Å, 0.0 μB", "r²SCAN in the perfect crystal": "4 Sb at 2.62 Å, 0.0 μB", "binding_eV": {"r²SCAN": 0.4, "HSE06": 0.45}}}, "charge_levels": {"about": "Transitions between the charges that count, in eV above the perfect crystal's valence edge, so with no shallow, hydrogen-like ones. HSE06 has only the charges that r²SCAN makes stable in or near its gap, at the core or in the crystal. The core's are given only within the window in which the clean core stays neutral, as judged by the clean array's bands and by opening a bond to trap two carriers. Here it's narrowed by a deeper trap, which separate runs found by relaxing a guest's charged form without the guest.", "r²SCAN": {"crystal's_gap": 0.42, "in_the_perfect_crystal": "none found", "window": [0.07, 0.2], "at_the_core": "none found", "binding_eV_with_the_Fermi_level_at_the_window's_ends": [0.4, 0.4]}, "HSE06": {"crystal's_gap": 0.78, "in_the_perfect_crystal": "none found", "window": [0.1, 0.42], "at_the_core": "none found", "binding_eV_with_the_Fermi_level_at_the_window's_ends": [0.45, 0.45]}}, "by_place": {"about": "r²SCAN's binding at each unlike place that it relaxed, with the charge −1 there and in the perfect crystal.", "columns": ["x from the core's middle (Å)", "y", "the clean site's volume (% over the crystal's)", "nearest atoms", "binding (eV)"], "rows": [[-0.6, 0.3, 2.0, "4 Sb at 2.62–2.68 Å", 0.4], [1.1, 0.3, 2.3, "4 Sb at 2.62–2.67 Å", 0.4], [-4.0, 0.2, 5.0, "4 Sb at 2.60–2.71 Å", 0.38], [4.6, 0.3, 5.1, "4 Sb at 2.59–2.71 Å", 0.36], [2.8, 3.6, 6.3, "4 Sb at 2.64–2.75 Å", 0.34], [-2.2, -7.1, -3.6, "4 Sb at 2.58–2.59 Å", 0.04], [11.6, 10.9, 0.1, "4 Sb at 2.61–2.62 Å", 0.01, "between the dislocations"]]}, "structures_in_r²SCAN": {"about": "Of the main states. Atoms are given in Å from the guest, with z along the line, and at the core y normal to {111}. The crystal's nearest neighbours are 2.66 Å apart. A Löwdin charge depends on its basis, and suits only a comparison of the two places.", "clean_core": {"period_ang": 8.67, "in_8.67_ang_of_line": {"rings_of_3_4_5_or_7_atoms": {"5": 4, "7": 8}, "atoms_without_their_four_usual_neighbours": {"Sb bonded to 3 Ga and 1 Sb": 4}}, "shortest_and_longest_bonds_ang": {"Ga–Sb": [2.6, 2.78], "Sb–Sb": [2.91, 2.91]}, "least_and_greatest_bond_angle_deg": [95, 134]}, "at_the_core": {"ang_from_the_core's_middle": 0.6, "side": "level with its middle", "clean_site's_Voronoi_volume_percent_over_the_crystal's": 2.0, "clean_site's_neighbours": {"Sb": 4}, "electron's_potential_energy_at_the_clean_site_over_the_far_atoms'_eV": -0.34, "nearest_atoms": "4 Sb at 2.62–2.68 Å", "ang_off_its_site": 0.04, "host_atoms_that_moved_over_0.3_bonds": 0, "Lowdin_charge_e": 1.15, "moment_added_to_the_cell_muB": 0.0, "charge_correction_eV": 0.04, "atoms": ["Zn 0.00 0.00 0.00", "Sb 1.39 -1.12 -1.92", "Sb -2.39 -0.98 -0.51", "Sb 0.77 2.51 -0.36", "Sb 0.22 -1.13 2.42", "Ga -0.46 3.42 1.79", "Ga -3.67 -0.04 1.57", "Ga 0.72 -3.71 1.92", "Sb 4.06 -1.13 -0.75", "Ga -0.45 3.44 -2.55", "Ga -3.41 -0.04 -2.73", "Sb -3.09 2.58 1.71", "Sb -2.41 -1.14 3.62", "Ga 0.93 -3.69 -2.46", "Ga -2.77 -3.60 -0.46", "Ga 1.66 -0.01 4.31", "Ga 1.69 -0.01 -4.34"]}, "in_the_perfect_crystal": {"nearest_atoms": "4 Sb at 2.62 Å", "ang_off_its_site": 0.0, "host_atoms_that_moved_over_0.3_bonds": 0, "Lowdin_charge_e": 1.17, "moment_added_to_the_cell_muB": 0.0, "charge_correction_eV": 0.04, "atoms": ["Zn 0.00 0.00 0.00", "Sb 1.24 -0.87 -2.14", "Sb 1.24 -0.87 2.14", "Sb 0.00 2.62 0.00", "Sb -2.47 -0.87 0.00", "Ga 0.03 -0.02 4.32", "Ga 1.26 -3.51 2.18", "Ga 1.26 -3.51 -2.18", "Ga 0.03 -0.02 -4.32", "Ga -2.52 -3.51 0.00", "Ga -1.23 3.54 2.14", "Ga -3.75 -0.02 2.14", "Ga 2.47 3.54 0.00", "Ga 3.73 -0.02 2.18", "Ga 3.73 -0.02 -2.18", "Ga -1.23 3.54 -2.14", "Ga -3.75 -0.02 -2.14"]}}, "notes_on_the_results": {"doubts": ["In r²SCAN the clean cell would itself take up charge at that Fermi level, so the neutral line isn't the true reference there.", "Our DFT code warned of gap_may_close in HSE06 and the dielectric-dependent r²SCAN hybrid."]}, "run_times": ["r²SCAN relaxation of the host alone in the dipole's cell, with a search for lower electronic states, in our DFT code (576 atoms): 64 s on one H100.", "a search of a defect's sites and shapes, with the learned potential PET-MAD, 2 runs (576 atoms): 198 to 236 s each on 16 vCPUs (AMD EPYC).", "r²SCAN relaxation of the defect in the dipole's cell, with a search for lower electronic states, in our DFT code, 13 runs (576 atoms): 61 to 141 s each on one H100.", "relaxations with a learned potential, and not DFT, 6 runs (576 atoms): 4 to 7 s each on one shared H100.", "HSE06 single point of the defect in the dipole's cell, with a search for lower electronic states, in our DFT code, 2 runs (576 atoms): 136 to 140 s each on one H100.", "HSE06 single point of the host alone in the dipole's cell, with a search for lower electronic states, in our DFT code (576 atoms): 132 s on one H100.", "r²SCAN relaxation of carriers that the clean core traps, in the dipole's cell, with a search for lower electronic states, in our DFT code, 2 runs (576 atoms): 67 to 74 s each on one H100.", "HSE06 single point of carriers that the clean core traps, in the dipole's cell, with a search for lower electronic states, in our DFT code (576 atoms): 142 s on one H100.", "dielectric-dependent r²SCAN hybrid single point of the defect in the dipole's cell, with a search for lower electronic states, in our DFT code (576 atoms): 171 s on one H100.", "dielectric-dependent r²SCAN hybrid single point of the host alone in the dipole's cell, with a search for lower electronic states, in our DFT code (576 atoms): 180 s on one H100.", "r²SCAN relaxation of the host alone in the perfect supercell, with a search for lower electronic states, in our DFT code (576 atoms): 57 s on one H100.", "r²SCAN relaxation of the defect in the perfect supercell, with a search for lower electronic states, in our DFT code, 3 runs (576 atoms): 58 to 73 s each on one H100.", "HSE06 single point of the defect in the perfect supercell, with a search for lower electronic states, in our DFT code (576 atoms): 133 s on one H100.", "HSE06 single point of the host alone in the perfect supercell, with a search for lower electronic states, in our DFT code (576 atoms): 136 s on one H100.", "dielectric-dependent r²SCAN hybrid single point of the defect in the perfect supercell, with a search for lower electronic states, in our DFT code (576 atoms): 170 s on one H100.", "dielectric-dependent r²SCAN hybrid single point of the host alone in the perfect supercell, with a search for lower electronic states, in our DFT code (576 atoms): 161 s on one H100."]}